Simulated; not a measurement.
{"formula": "CuZnI3", "space_group": "P-1", "property": "Bader charges", "method": {"name": "r²SCAN+rVV10, with Bader's analysis of the density", "program": "our DFT code", "known_error": "In our tests on over 100 crystals, our DFT code's and VASP's mean charges of an element differed by 0.01 e in the median, and by about 0.3 e at most, in perchlorates, where our DFT code's match a calculation with all the electrons."}, "notes": ["A Bader charge is not an oxidation state: in a salt it's usually smaller, and in an alloy it also counts how the atoms share the space.", "Our own script averages the atoms' charges, and gives any maximum of the density on a bond between two like atoms of a non-metal or metalloid to those atoms.", "The values leave out spin–orbit coupling.", "The remaining notes are on the crystal's structure and ground state.", "r²SCAN binds monovalent Cu in halides too weakly against divalent Cu and the metal, by 0.3 to 0.5 eV for each Cu atom in our tests against measurement. So it makes the real CuCl, CuBr and CuI unstable, and halides with less Cu too stable.", "r²SCAN+rVV10 puts Cu's and Ag's filled d levels too high, so such a compound's gap is typically 1 to 2 eV too narrow, and can close.", "With spin–orbit coupling a gap in r²SCAN+rVV10 is usually too narrow, so it needn't be nearer the real one than the gap without."], "caution": "The crystal's structure or ground state is in some doubt; see the notes after the results.", "values": {"mean_charges_e": {"Cu": 0.36, "Zn": 0.82, "I": -0.39}, "mean_basin_volumes_Å3": {"Cu": 15.1, "Zn": 14.9, "I": 43.5}}, "structure": {"cell": {"a": 4.075, "b": 8.609, "c": 11.137, "alpha": 61.56, "beta": 84.16, "gamma": 73.43}, "sites": [["Cu", "2i", 0.0952, 0.4308, 0.1237], ["Zn", "2i", 0.4192, 0.3481, 0.7545], ["I", "2i", -0.0103, 0.7624, 0.3396], ["I", "2i", 0.2225, 0.217, 1.011], ["I", "2i", 0.3991, 0.6839, 0.7008]], "relaxed_in": "r²SCAN+rVV10", "starting_structure": "a calculated one from the Alexandria database"}, "ground_state": {"method": "r²SCAN+rVV10", "program": "our DFT code", "energy_above_hull_meV_per_atom": 57, "magnetic_order": "none"}, "notes_on_the_results": {"notes": ["The basins leave out 2% of the cell, where the density is under 0.001 electrons per bohr³.", "The remaining notes are on the crystal's structure and ground state.", "The crystal's relaxation moved far from the starting structure."]}, "run_times": {"this_property": ["Our DFT code, r²SCAN+rVV10 single point with Bader charges (10 atoms, 144 k-points): 41 s on 16 vCPUs (Intel Xeon)."]}}